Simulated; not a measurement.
{"formula": "Sb2TeBr", "space_group": "R-3m", "property": "refractive index and optical absorption", "method": {"name": "r²SCAN+rVV10 by independent particles, moved to HSE06's gap, without excitons, local fields, phonons or spin–orbit coupling", "program": "dft"}, "notes": ["Coordinates of k are in the reciprocal axes of the conventional cell.", "The remaining notes are on the crystal's structure and ground state.", "Without spin–orbit coupling, a narrow gap in r²SCAN+rVV10 of a compound of Sb, Te, Hg or Tl can be too wide as well as too narrow.", "With spin–orbit coupling a gap in r²SCAN+rVV10 is usually too narrow, so it needn't be nearer the real one than the gap without."], "caution": "Some of these results are doubtful; see the notes after them.", "values": {"refractive_index_at_589_nm": null, "onset_of_direct_absorption_at_1_per_μm_eV": null}, "structure": {"cell": {"a": 4.182, "c": 53.519}, "sites": [["Sb", "6c", 0, 0, 0.0621], ["Sb", "6c", 0, 0, 0.1814], ["Te", "6c", 0, 0, 0.3033], ["Br", "6c", 0, 0, 0.4294]], "relaxed_in": "r²SCAN+rVV10", "starting_structure": "a calculated one, made by putting other elements into a structure from the Materials Project or the Crystallography Open Database and relaxing it with the learned potential PET-OMat"}, "ground_state": {"method": "r²SCAN+rVV10", "program": "dft", "energy_above_hull_meV_per_atom": 29, "magnetic_order": "none"}, "notes_on_the_results": {"notes": ["The unshifted direct gap is under 0.15 eV. The dipoles grow as one over that gap, and a shift doesn't shrink them, so the absorption near the edge can be far too high. So none of the figures in these notes is given as a value.", "Optical spectrum by independent particles, in the DFT code with r²SCAN+rVV10, without excitons, local fields, phonons or spin–orbit coupling. Every transition is moved up by 0.14 eV, which makes the least direct gap 0.28 eV, as in HSE06. That is also its band gap.", "The transition across r²SCAN+rVV10's least direct gap, at the zone-boundary point k = (0, 0, 1.5), is weak: its Kane energy 2|p|²/m is 0.63 eV, as a mean over polarisations (0.00 across c and 1.9 along c). The first one at that point whose mean Kane energy is 1 eV or more lies 0.65 eV higher.", "Averaged over polarisations, absorption reaches 1 per μm (10⁴ cm⁻¹) at 0.48 eV, which is 0.19 eV above the band gap of 0.28 eV, and 10 per μm at 1.00 eV. At 589 nm (2.10 eV) it is 20 per μm.", "Some polarisation reaches 1 per μm at 0.30 eV, and at 0.55 eV all of them do, a spread of 0.24 eV. By axis, it is first reached at 0.55 eV across c and 0.30 eV along c.", "Up to 7 eV, the mean ε₂, smoothed by 0.1 eV, has peaks of 9.2 at 1.1 eV and 22 at 3.3 eV.", "With the ions held, the mean permittivity is 16.82 in the static limit, for a long-wave index of 4.10 and a birefringence of 0.107. At 589 nm the mean refractive index is 4.19 (4.46 across c and 3.58 along c), with a birefringence of 0.878. That photon's energy lies above the direct gap, so the index there is the real part of a complex one, and can change fast with the wavelength. The mean index rises by 0.2404 from 656 to 486 nm, for an Abbe number of 13.3, which doesn't count, since the crystal absorbs at or near those wavelengths.", "Sunlight (AM1.5G) offers 69.0 mA/cm² above the band gap of 0.28 eV, of which a film 500 nm thick on a mirror, with no reflection at its front, absorbs 66.4. With only the radiative loss of a perfect absorber with that gap, the film's efficiency would be 4.1%.", "Local fields would lower the index and the absorption most for light polarised perpendicular to its layers. If p, d or f levels of Sb and Te form a band edge, spin–orbit coupling mixes them, which can brighten a weak or forbidden transition, though not one that parity forbids, and can shrink the spread between polarisations.", "The remaining notes are on the crystal's structure and ground state.", "Spin–orbit coupling takes the ground state's density of states at the Fermi level from 0.00 to 0.03 per eV per atom."], "on_the_method": {"known_error": "Our tests don't cover a spectrum that fails its checks."}}, "run_times": {"this_property": ["HSE06 single point with band energies, 3 runs (8 atoms, 64 k-points): from 17 s to 27 s (both of those: bands at 3 k-points) on 16 vCPUs, summing to 63 s.", "r²SCAN+rVV10 single point with independent-particle optics (8 atoms, 169 k-points, 100 bands, k·p interpolation between the k-points): 42 s on 4 vCPUs (Intel Xeon).", "r²SCAN+rVV10 single point with independent-particle optics (8 atoms, 169 k-points, 1 k-point for the optics, 12 empty bands): 62 s on 4 vCPUs (Intel Xeon).", "Together these used 24 vCPU-minutes."]}}